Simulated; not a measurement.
{"material": "amorphous Sn₃₉Zn₃₉Ga₂₂ oxide", "nominal_atomic_percent": {"Ga": 8.8, "O": 60.0, "Sn": 15.6, "Zn": 15.6}, "how_its_cells_were_made": "The learned potential PET-MAD-S 1.6 cooled 6 melts of about 102 atoms (starting temperature 3200 to 3800 K) at 70 to 83 K/ps, with its pressure corrected to DFT's, to 45% of their starting temperature, and then to 300 K in a few ps. VASP, in r²SCAN+rVV10 without spin, then relaxed each glass's atoms and volume at 0 K. Springs kept the hot anions from pairing. So fast a quench leaves more disorder than a real glass has, and the composition may really crystallise or unmix.", "cell": "Number 3 of 6. One cell's values scatter about the glass's.", "atoms_in_the_cell": {"Ga": 8, "O": 60, "Sn": 16, "Zn": 16}, "structure": {"method": "A learned potential's quench, last relaxed in r²SCAN+rVV10 by our DFT code.", "cubic_cell_side_angstrom": 10.68, "positions_angstrom": {"Ga": [[3.86, 9.74, 10.59], [4.32, 5.73, 6.93], [2.96, 7.97, 2.65], [9.52, 0.81, 10.07], [8.29, 6.3, 3.0], [5.93, 4.56, 2.22], [2.65, 1.32, 6.48], [4.16, 1.68, 2.56]], "O": [[7.43, 7.28, 1.77], [7.8, 4.5, 2.67], [4.52, 1.02, 4.25], [4.59, 0.48, 1.03], [7.27, 10.25, 1.43], [6.01, 2.46, 9.54], [0.08, 10.51, 6.73], [6.97, 3.86, 5.3], [9.48, 4.86, 5.12], [1.99, 10.17, 0.01], [1.41, 8.07, 1.35], [0.37, 8.08, 5.28], [7.44, 1.47, 3.67], [9.03, 1.64, 8.5], [5.5, 9.26, 6.16], [2.9, 10.15, 6.48], [4.25, 10.52, 8.95], [8.22, 9.48, 7.5], [10.61, 4.28, 8.27], [10.15, 6.33, 2.8], [4.33, 8.31, 1.13], [1.57, 1.28, 4.77], [2.23, 1.27, 2.06], [3.27, 3.41, 2.83], [9.72, 9.66, 10.16], [5.64, 5.37, 0.5], [1.53, 2.5, 7.31], [0.2, 6.55, 10.27], [7.8, 6.88, 4.66], [3.97, 4.39, 5.79], [8.24, 7.17, 9.75], [9.96, 2.54, 2.88], [1.17, 4.1, 4.5], [9.03, 10.25, 4.98], [5.98, 6.45, 6.44], [0.95, 4.07, 1.49], [4.29, 2.03, 7.17], [6.9, 1.19, 6.55], [0.26, 1.9, 10.53], [5.62, 8.05, 9.15], [9.56, 2.38, 5.77], [2.87, 2.97, 10.02], [3.03, 8.13, 9.44], [2.91, 5.85, 0.67], [4.25, 5.27, 8.7], [1.18, 5.66, 6.34], [6.87, 0.01, 9.61], [6.73, 9.33, 3.79], [0.49, 8.2, 8.18], [10.32, 10.27, 2.82], [7.8, 4.68, 8.07], [8.35, 1.87, 0.46], [4.31, 8.26, 3.88], [2.1, 9.47, 3.55], [5.61, 2.73, 1.83], [5.25, 5.75, 3.43], [8.81, 4.58, 10.52], [3.48, 7.37, 6.72], [2.13, 6.35, 3.28], [9.17, 6.67, 7.14]], "Sn": [[0.46, 6.16, 4.56], [0.87, 8.54, 10.03], [7.78, 5.49, 6.25], [8.88, 0.67, 6.76], [4.37, 6.67, 10.21], [9.45, 5.76, 8.93], [8.35, 10.47, 3.1], [7.62, 8.93, 9.28], [0.48, 10.12, 4.79], [0.31, 3.76, 6.35], [4.2, 8.98, 7.69], [5.94, 7.71, 4.84], [6.44, 1.27, 0.53], [8.48, 3.12, 4.15], [1.28, 2.65, 3.18], [0.98, 6.07, 1.38]], "Zn": [[7.46, 5.94, 0.33], [7.87, 3.13, 9.19], [1.63, 7.39, 7.0], [6.1, 8.71, 1.96], [9.73, 3.27, 1.01], [4.37, 3.28, 8.83], [3.55, 5.01, 4.02], [2.15, 1.39, 0.08], [9.76, 8.51, 6.85], [1.27, 10.17, 1.88], [1.06, 3.04, 9.14], [3.67, 9.96, 4.67], [5.37, 2.95, 5.84], [6.2, 0.25, 5.02], [5.8, 0.95, 8.15], [3.03, 3.97, 0.95]]}}, "density": {"method": "The volume that VASP's r²SCAN+rVV10 gave after the learned potential's quench.", "known_error": "It was 4% from the measured density (root mean square) in 45 oxide glasses and dense films.", "g_per_cm3": 6.08}, "thermal_conductivity": {"method": "Calculated by the harmonic theory of Allen and Feldman, in r²SCAN+rVV10 without spin, by our plane-wave PAW DFT code. That relaxed the cell's atoms again at its volume, to 0.003 eV/Å, and found its force constants by perturbation theory, at 500 eV and Γ. They were interpolated to 4×4×4 wavevectors, with the long-ranged forces of the Born charges. A mode's diffusivity sums its couplings to the others by the heat flux, and we gave that sum's delta function a Gaussian's standard deviation of 1 meV, which is four spacings of the lower half of the modes. The modes have Bose–Einstein statistics, and the structure is frozen at every temperature. Anharmonicity, the long free paths of sound waves, any electrons' heat and a film's interfaces are left out.", "known_error": "It usually reads low, and it failed its check on films. For about 55 bulk oxide glasses at room temperature, it gave a median 0.8 of the measured value, and 0.65 to 1.1 for eight in ten. About a quarter of those were measured as diffusivities, which we multiplied by our own heat capacities. For 19 oxide and nitride films the median was 0.8 too, but that range was 0.5 to 1.6, and it predicted the changes between one laboratory's films no better than assuming none. In–Zn and In–Ga–Zn oxides read 0.45 to 0.75, and no oxide of Hf or Zr could be checked. Other temperatures are nearly unchecked, and the cold values can be much lower still, as Si₃N₄'s was at 100 K.", "at_300_k_w_per_m_k": 0.866, "along_x_y_and_z_at_300_k_w_per_m_k": [0.851, 0.9, 0.847], "by_temperature_w_per_m_k": {"100 K": 0.485, "150 K": 0.641, "200 K": 0.745, "250 K": 0.816, "300 K": 0.866, "400 K": 0.926, "500 K": 0.959, "600 K": 0.979}}, "dielectric_response": {"method": "Perturbation theory in r²SCAN+rVV10 by our DFT code, on a shifted 2×2×2 mesh, with the ions' part from the harmonic modes at Γ. One soft mode can dominate that part in a cell.", "known_error": "These weren't themselves checked against measurements. In 356 oxide cells both constants were a median 2% above those of a method in VASP, whose static constant erred by about 25% against measured oxides. That one was 1.6 to 1.8 times too high for five of nine films with much La or Zr, and only 0.4 to 0.6 of the four highest measured constants, those of Nb₂O₅, SrTa₂O₆, LaLuO₃ and a bismuth borate.", "electronic_dielectric_constant": 4.19, "static_dielectric_constant": 16.0, "mean_born_charges_e": {"Ga": 3.0, "O": -2.06, "Sn": 4.07, "Zn": 2.18}}, "run_times": ["r²SCAN+rVV10 relaxation, perturbation theory with a field and Allen–Feldman sums in our DFT code (100 atoms): 664 s on 16 vCPUs (AMD EPYC)."]}